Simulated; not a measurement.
{"formula": "Sc4CuZn2Al", "space_group": "R-3m", "property": "relaxed structure and formation energy", "method": {"name": "r²SCAN", "program": "our DFT code", "known_error": "On alloys and other crystals with few anions or none in our tests, it missed measured formation enthalpies by 0.05 eV per atom and volumes by 1.5% on average. Its competing phases and elements may have used any of our builds. Put on one zero, their energies agreed within 0.13 meV per atom in nine of ten, but about one magnetic run in fifty ended in another state."}, "notes": ["A learned potential took the relaxation's first steps, and DFT finished it. No distortion of lower symmetry was looked for, except any that an order of spins or orbitals brings, so the crystal may be unstable against one.", "The hull is built from a list of measured and predicted phases of these elements, in the same method. Most of those were relaxed by a learned potential and then loosely by DFT, which in a few left the potential's cell as it was.", "In our tests the cohesive energies of 22 transition metals missed by 0.4 eV per atom on average, and a compound carries its elements' errors in proportion.", "The states at the Fermi level are averaged over about 0.1 eV.", "A label such as Sc1 counts that element's sites, in the structure's order.", "The formation energy is relative to hcp Sc (ferromagnetic in r²SCAN, unlike the real metal; the moments lower that metal by about 40 meV per Sc atom), fcc Cu, hcp Zn and fcc Al.", "Our list of phases has no other structure of this formula, so none was compared."], "values": {"formation_energy_eV_per_atom": -0.39, "energy_above_hull_meV_per_atom": 9, "cohesive_energy_eV_per_atom": 3.71, "band_gap_eV": 0.0, "states_at_fermi_level_per_eV_per_atom": 0.6, "unenhanced_sommerfeld_coefficient_mJ_per_K2_per_mol_of_atoms": 1.42, "density_g_per_cm3": 4.55, "volume_Å3_per_atom": 18.31, "magnetic_order": "none", "dimensions_of_bonding": 3, "is_polar": false, "nearest_neighbours_Å": {"Sc–Cu": 2.76, "Sc–Zn": 2.82, "Sc–Al": 2.92}, "neighbours": {"Sc1": "1 Cu at 2.76 Å, 4 Zn (3 at 2.82 and 1 at 2.89 Å), 3 Al at 2.92 Å and 6 Sc (3 at 3.31 and 3 at 3.45 Å)", "Sc2": "3 Cu at 2.85 Å, 4 Zn (1 at 2.87 and 3 at 2.94 Å), 1 Al at 2.96 Å and 6 Sc (3 at 3.22 and 3 at 3.31 Å)", "Cu": "8 Sc (2 at 2.76 and 6 at 2.85 Å) [cube]", "Zn": "8 Sc at 2.82 to 2.94 Å and 3 Al at 3.27 Å", "Al": "8 Sc (6 at 2.92 and 2 at 2.96 Å) and 6 Zn at 3.27 Å"}, "shortest_distances_of_other_pairs_Å": {"Cu–Zn": 3.37}, "lowest_mixture_of_other_formulas": [{"formula": "Sc5CuZn4", "space_group": "P4/mmm", "share_of_atoms": 0.625, "formation_energy_eV_per_atom": -0.379, "structure_is_from": "Alexandria"}, {"formula": "Sc2Al", "space_group": "P6_3/mmc", "share_of_atoms": 0.188, "formation_energy_eV_per_atom": -0.376, "structure_is_from": "the Materials Project"}, {"formula": "ScCuAl", "space_group": "P-62m", "share_of_atoms": 0.188, "formation_energy_eV_per_atom": -0.493, "structure_is_by_analogy": true}], "energy_above_that_mixture_meV_per_atom": 9}, "structure": {"cell": {"a": 4.702, "c": 22.961}, "sites": [["Sc", "6c", 0, 0, 0.1202], ["Sc", "6c", 0, 0, 0.371], ["Cu", "3a", 0, 0, 0], ["Zn", "6c", 0, 0, 0.2462], ["Al", "3b", 0, 0, 0.5]], "relaxed_in": "r²SCAN", "before_relaxation": {"source": "a calculated one from the Alexandria database", "space_group": "R-3m", "cell": {"a": 4.726, "c": 23.119}, "sites": [["Sc", "6c", 0, 0, 0.1212], ["Sc", "6c", 0, 0, 0.3719], ["Cu", "3a", 0, 0, 0], ["Zn", "6c", 0, 0, 0.2469], ["Al", "3b", 0, 0, 0.5]]}}, "repeats": [{"of": "relaxation and ground state", "report": ["VASP relaxed Sc₄CuZn₂Al again in r²SCAN, from our DFT code's structure but with its own starting spins, with VASP's own PAW files and energies of the elements. Our DFT code's values are in brackets.", "It has space group R-3m, with a = 4.699 Å (4.702 Å), c = 22.971 Å (22.961 Å), and no atom shifted by more than 0.003 Å within the cell.", "Formation energy: −0.390 eV per atom (−0.390).", "Volume: 18.30 Å³ per atom (18.31).", "Gap: 0.00 eV (0.00)."], "run_times": {"this_calculation": ["The learned potential PET-OMat, finite-difference Hessian to precondition DFT's relaxation (8 atoms): 10 s on 4 vCPUs (AMD EPYC)."]}}], "notes_on_the_results": {"notes": ["No lower state came from starting with parallel or opposed spins."]}, "run_times": {"relaxation_and_ground_state": ["The learned potential PET-MAD, first guess at the structure, which DFT may not use (8 atoms): 13 s on 4 vCPUs (AMD EPYC).", "Our DFT code, r²SCAN single point, 11 runs: from 9 s (8 atoms, 256 k-points, light settings) to 27 s (16 atoms, 128 k-points, spin-polarised, light settings) on 4 vCPUs (AMD EPYC), summing to 3.1 min.", "Our DFT code, r²SCAN relaxation (8 atoms, 256 k-points, 5 steps): 15 s on 4 vCPUs (AMD EPYC).", "Our DFT code, r²SCAN single point with band energies (8 atoms, 338 k-points, bands at 154 k-points): 18 s on 4 vCPUs (AMD EPYC).", "Together these used 15 vCPU-minutes."]}}